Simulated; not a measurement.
{"formula": "Y3Mg4Au4", "space_group": "Immm", "property": "electric field gradients and quadrupole couplings", "method": {"name": "r²SCAN", "program": "dft", "known_error": "These runs use's own PAW data, which differ from the ground state's."}, "notes": ["The gradients are for atoms at rest. Vzz is the tensor's principal value of largest size. A coupling is the size of eQVzz/h, for the isotope's tabulated quadrupole moment Q (Stone, IAEA, INDC(NDS)-0833, 2021). A site's number counts its element's sites in the structure's order.", "Spin–orbit coupling is left out, which can move the gradients at and beside Au. In our tests it moved some heavy elements' by next to nothing, and Bi's in Bi₂Se₃ by over half."], "caution": "Some of these results are doubtful; see the notes after them.", "structure": {"cell": {"a": 3.899, "b": 8.111, "c": 15.497}, "sites": [["Y", "2a", 0, 0, 0], ["Y", "4j", 0.5, 0, 0.389], ["Mg", "8l", 0, 0.3105, 0.3283], ["Au", "4h", 0, 0.204, 0.5], ["Au", "4i", 0, 0, 0.2414]], "relaxed_in": "r²SCAN", "starting_structure": "a calculated one from the Alexandria database"}, "values": {"sites": {"Y1": {"Vzz_1e21_V_per_m2": 5.41, "asymmetry": 0.55}, "Y2": {"Vzz_1e21_V_per_m2": 5.55, "asymmetry": 0.74}, "Mg": {"Vzz_1e21_V_per_m2": -1.14, "asymmetry": 0.44, "isotope": "25Mg", "quadrupole_coupling_size_MHz": 5.5, "highest_NQR_line_MHz": 1.59}, "Au1": {"Vzz_1e21_V_per_m2": 14.3, "asymmetry": 0.62, "Vzz_axis": "along a", "isotope": "197Au", "quadrupole_coupling_size_MHz": 189, "highest_NQR_line_MHz": 100}, "Au2": {"Vzz_1e21_V_per_m2": 8.46, "asymmetry": 0.51, "Vzz_axis": "along a", "isotope": "197Au", "quadrupole_coupling_size_MHz": 112, "highest_NQR_line_MHz": 58.3}}}, "ground_state": {"method": "r²SCAN", "program": "dft", "energy_above_hull_meV_per_atom": 31, "magnetic_order": "none"}, "notes_on_the_results": {"notes": ["At Au1, a coarser mesh of k-points changes the gradient by 7%.", "At Au2, a coarser mesh of k-points changes the gradient by 7%.", "By Löwdin's projections in the DFT code, Au1's d orbitals hold 9.63 electrons, and dxy + dx²−y² − (dxz + dyz)/2 − dz² is +0.01, with z along the axis of Vzz; Au2's d orbitals hold 9.76 electrons, and dxy + dx²−y² − (dxz + dyz)/2 − dz² is +0.01, with z along the axis of Vzz. These counts move charge from anions to cations, so they compare only between sites with like neighbours, and to about 0.03 electron. A positive imbalance makes Vzz more positive, but uneven p orbitals, which aren't counted, often outweigh it.", "The gradient at Au1 and Au2 is less sure than the known error says. Those of linear gold(I) were 11 to 38% too small, and those of square-planar gold(III) up to 1.9 mm/s off, most of all where the measured one is near zero.", "At Y1, Y2 and Mg, a coarser mesh of k-points may change the gradient by up to a quarter, or by 0.04 × 10²¹ V/m² where it is small."]}, "run_times": {"this_property": ["r²SCAN single point with electric field gradients (11 atoms, 960 k-points): 2.3 min on 4 vCPUs (Intel Xeon).", "r²SCAN single point with electric field gradients on a coarser k-mesh as a check (11 atoms, 400 k-points): 74 s on 4 vCPUs (Intel Xeon).", "r²SCAN single point (11 atoms, 400 k-points): 13 s on 16 vCPUs (AMD EPYC).", "Together these used 18 vCPU-minutes."]}}